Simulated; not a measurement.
{"formula": "BaRh2Ge2", "space_group": "Fddd", "property": "band gap", "method": {"name": "HSE06, without phonons or spin–orbit coupling", "program": "dft", "known_error": "In our tests HSE06 closed several narrow gaps, of up to 0.3 eV, and an optical one of 0.75 eV. A zero can also be false where the real crystal has a lower symmetry."}, "caution": "The crystal's structure or ground state is in some doubt; see the notes after the results.", "structure": {"origin_choice": 2, "cell": {"a": 6.578, "b": 10.754, "c": 12.347}, "sites": [["Ba", "8a", 0.125, 0.125, 0.125], ["Rh", "16g", 0.125, 0.125, 0.5043], ["Ge", "16f", 0.125, 0.4459, 0.125]], "relaxed_in": "r²SCAN", "starting_structure": "a calculated one from the Alexandria database"}, "values": {"band_gap_eV": 0.0}, "ground_state": {"method": "r²SCAN", "program": "dft", "energy_above_hull_meV_per_atom": 51, "band_gap_eV": 0.0, "magnetic_order": "none"}, "notes_on_the_results": {"notes": ["The remaining notes are on the crystal's structure and ground state.", "The crystal lies 51 meV per atom above another structure of this formula, one from the Materials Project in space group I4/mmm."]}, "run_times": {"this_property": ["HSE06 single point with band energies (10 atoms, 105 k-points, bands at 9 k-points): 68 s on 16 vCPUs (Intel Xeon)."]}}